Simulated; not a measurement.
{"formula": "ZnTeO4", "space_group": "Pbcn", "property": "relaxed structure and formation energy", "method": {"name": "r²SCAN", "program": "our DFT code", "known_error": "On oxides and halides in our tests, it missed measured formation enthalpies by 0.07 eV per atom and volumes by 1% on average. Its competing phases and elements may have used any of our builds. Put on one zero, their energies agreed within 0.13 meV per atom in nine of ten, but about one magnetic run in fifty ended in another state."}, "notes": ["A learned potential took the relaxation's first steps, and DFT finished it. No distortion of lower symmetry was looked for, except any that an order of spins or orbitals brings, so the crystal may be unstable against one.", "The values with spin–orbit coupling rest on a further run, with no atom moved. All the others leave it out. In our tests on six compounds, our DFT code and VASP differed by 0.01 eV per atom on average in the coupling's effect on the formation energy.", "The hull is built from a list of measured and predicted phases of these elements, in the same method. Most of those were relaxed by a learned potential and then loosely by DFT, which in a few left the potential's cell as it was.", "A label such as O1 counts that element's sites, in the structure's order.", "The formation energy is relative to hcp Zn, trigonal Te and O₂ molecules.", "The gap of an oxide of Zn, Cd, In or tetravalent Sn in r²SCAN is often half the real one."], "values": {"formation_energy_eV_per_atom": -1.255, "energy_above_hull_meV_per_atom": 0, "cohesive_energy_eV_per_atom": 3.77, "band_gap_eV": 1.27, "gap_is_direct": true, "least_direct_gap_eV": 1.27, "density_g_per_cm3": 6.34, "volume_Å3_per_atom": 11.22, "magnetic_order": "none", "formation_energy_with_spin_orbit_eV_per_atom": -1.243, "band_gap_with_spin_orbit_eV": 1.28, "least_direct_gap_with_spin_orbit_eV": 1.28, "dimensions_of_bonding": 3, "is_polar": false, "nearest_neighbours_Å": {"Te–O": 1.87, "Zn–O": 2.03}, "neighbours": {"Zn": "6 O (2 at 2.03, 2 at 2.12 and 2 at 2.15 Å) [ZnO₆ octahedron, angles 75 to 105°]", "Te": "6 O (2 at 1.87, 2 at 1.95 and 2 at 2.00 Å) [TeO₆ octahedron, angles 83 to 96°]", "O1": "1 Te at 1.87 Å and 2 Zn at 2.03 and 2.12 Å", "O2": "2 Te at 1.95 and 2.00 Å and 1 Zn at 2.15 Å"}, "shortest_distances_of_other_pairs_Å": {"Zn–Zn": 3.64}, "lowest_mixture_of_other_formulas": [{"formula": "Zn3TeO6", "space_group": "C2/c", "share_of_atoms": 0.556, "formation_energy_eV_per_atom": -1.472, "structure_is_by_analogy": true}, {"formula": "TeO3", "space_group": "R-3c", "share_of_atoms": 0.444, "formation_energy_eV_per_atom": -0.932, "structure_is_from": "the Materials Project"}], "energy_above_that_mixture_meV_per_atom": -23}, "structure": {"cell": {"a": 4.678, "b": 5.569, "c": 10.332}, "sites": [["Zn", "4a", 0, 0, 0], ["Te", "4c", 0, 0.3085, 0.25], ["O", "8d", 0.1856, 0.2836, 0.0908], ["O", "8d", 0.2424, 0.046, 0.3244]], "relaxed_in": "r²SCAN", "before_relaxation": {"source": "a guess, made by putting other elements into another crystal's structure, and relaxing or resizing it with learned potentials", "space_group": "Pbcn", "cell": {"a": 4.681, "b": 5.574, "c": 10.358}, "sites": [["Zn", "4a", 0, 0, 0], ["Te", "4c", 0, 0.3092, 0.25], ["O", "8d", 0.1883, 0.2824, 0.0909], ["O", "8d", 0.2429, 0.0471, 0.3256]]}}, "notes_on_the_results": {"notes": ["Through its 6 O, Zn shares edges with 2 Te, and corners with 4 Zn (Zn–O–Zn 122°) and 4 Te. Through its 6 O, Te shares edges with 2 Zn, and corners with 4 Zn and 4 Te (Te–O–Te 134°).", "Another structure of this formula, one built by analogy with a form of MgTeO₄, in space group P2/c, lies 4 meV per atom above the crystal, which counts as a tie, and has nearly the same volume.", "The relaxed crystal is itself among the listed phases, one built by analogy with a form of CuTeO₄.", "No moments survive from a start with parallel spins.", "The band gap is direct, at Γ."]}, "run_times": {"relaxation_and_ground_state": ["The learned potential PET-MAD, first guess at the structure, which DFT may not use (24 atoms): 11 s on 4 vCPUs (Intel Xeon).", "Our DFT code, r²SCAN single point, 3 runs (24 atoms): from 10 s (24 k-points) to 23 s (40 k-points, spin-polarised) on 4 vCPUs (AMD EPYC), summing to 49 s.", "Our DFT code, r²SCAN relaxation (24 atoms, 40 k-points, 6 steps): 7 s on 16 vCPUs (AMD EPYC).", "Our DFT code, r²SCAN single point with band energies (24 atoms, 40 k-points, bands at 78 k-points): 11 s on 16 vCPUs (AMD EPYC).", "Our DFT code, r²SCAN single point with band energies (24 atoms, 40 k-points, bands at 4 k-points): 14 s on 4 vCPUs (AMD EPYC).", "Our DFT code, r²SCAN+SOC single point with band energies (24 atoms, 24 k-points, bands at 12 k-points): 15 s on 16 vCPUs (AMD EPYC).", "Together these used 14 vCPU-minutes."]}}